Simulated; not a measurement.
{"formula": "MgIr2Al3", "space_group": "Cmmm", "property": "relaxed structure and formation energy", "method": {"name": "r²SCAN", "program": "our DFT code", "known_error": "On alloys and other crystals with few anions or none in our tests, it missed measured formation enthalpies by 0.05 eV per atom and volumes by 1.5% on average. Its competing phases and elements may have used any of our builds. Put on one zero, their energies agreed within 0.13 meV per atom in nine of ten, but about one magnetic run in fifty ended in another state."}, "notes": ["A learned potential took the relaxation's first steps, and DFT finished it. No distortion of lower symmetry was looked for, except any that an order of spins or orbitals brings, so the crystal may be unstable against one.", "The values with spin–orbit coupling rest on a further run, with no atom moved. All the others leave it out. In our tests on six compounds, our DFT code and VASP differed by 0.01 eV per atom on average in the coupling's effect on the formation energy.", "The hull is built from a list of measured and predicted phases of these elements, in the same method. Most of those were relaxed by a learned potential and then loosely by DFT, which in a few left the potential's cell as it was.", "In our tests the cohesive energies of 22 transition metals missed by 0.4 eV per atom on average, and a compound carries its elements' errors in proportion.", "The states at the Fermi level are averaged over about 0.1 eV.", "A label such as Al1 counts that element's sites, in the structure's order.", "The formation energy is relative to hcp Mg, fcc Ir and fcc Al.", "Our list of phases has no other structure of this formula, so none was compared."], "values": {"formation_energy_eV_per_atom": -0.72, "energy_above_hull_meV_per_atom": 83, "cohesive_energy_eV_per_atom": 5.18, "band_gap_eV": 0.0, "states_at_fermi_level_per_eV_per_atom": 0.23, "unenhanced_sommerfeld_coefficient_mJ_per_K2_per_mol_of_atoms": 0.55, "density_g_per_cm3": 7.71, "volume_Å3_per_atom": 17.58, "magnetic_order": "none", "formation_energy_with_spin_orbit_eV_per_atom": -0.701, "band_gap_with_spin_orbit_eV": 0.0, "states_at_fermi_level_with_spin_orbit_per_eV_per_atom": 0.24, "dimensions_of_bonding": 3, "is_polar": false, "nearest_neighbours_Å": {"Ir–Al": 2.52, "Mg–Ir": 2.75}, "neighbours": {"Mg": "4 Ir at 2.75 Å, 2 Mg at 2.82 Å and 4 Al at 3.06 Å", "Ir": "6 Al (2 at 2.52 and 4 at 2.54 Å), 2 Mg at 2.75 Å and 2 Ir at 2.82 Å", "Al1": "4 Ir at 2.52 Å and 6 Al (2 at 2.82 and 4 at 3.06 Å)", "Al2": "4 Ir at 2.54 Å, 4 Al (2 at 2.82 and 2 at 3.06 Å) and 2 Mg at 3.06 Å"}, "lowest_mixture_of_other_formulas": [{"formula": "Mg6Ir7Al16", "space_group": "Fm-3m", "share_of_atoms": 0.537, "formation_energy_eV_per_atom": -0.699, "structure_is_by_analogy": true}, {"formula": "IrAl", "space_group": "Pm-3m", "share_of_atoms": 0.352, "formation_energy_eV_per_atom": -1.037, "structure_is_from": "the Materials Project"}, {"formula": "Mg2IrAl", "space_group": "P6_3/mmc", "share_of_atoms": 0.111, "formation_energy_eV_per_atom": -0.562, "structure_is_from": "Alexandria"}], "energy_above_that_mixture_meV_per_atom": 83}, "structure": {"cell": {"a": 8.419, "b": 8.9, "c": 2.816}, "sites": [["Mg", "2a", 0, 0, 0], ["Ir", "4j", 0, 0.2657, 0.5], ["Al", "2b", 0.5, 0, 0], ["Al", "4e", 0.25, 0.25, 0]], "relaxed_in": "r²SCAN", "before_relaxation": {"source": "a calculated one from the Alexandria database", "space_group": "Cmcm", "cell": {"a": 8.962, "b": 8.459, "c": 5.663}, "sites": [["Mg", "4c", 0, 0.0266, 0.25], ["Ir", "8e", 0.2657, 0, 0], ["Al", "4c", 0, 0.491, 0.25], ["Al", "8g", 0.2345, 0.7522, 0.25]]}}, "notes_on_the_results": {"notes": ["The crystal's relaxation began in space group Cmcm with 12 atoms in the primitive cell, and ended within 0.03 Å of the higher symmetry of space group Cmmm.", "No lower state came from starting with parallel spins."]}, "run_times": {"relaxation_and_ground_state": ["The learned potential PET-MAD, first guess at the structure, which DFT may not use (12 atoms): 11 s on 4 vCPUs (Intel Xeon).", "Our DFT code, r²SCAN single point, 9 runs: from 9 s (6 atoms, 90 k-points, spin-polarised) to 21 s (12 atoms, 180 k-points, spin-polarised, light settings) on 4 vCPUs (Intel Xeon), summing to 2.2 min.", "Our DFT code, r²SCAN relaxation, 4 runs: from 7 s (12 atoms, 180 k-points, 7 steps) to 12 s (12 atoms, 448 k-points, 4 steps) on 16 vCPUs, summing to 37 s.", "Our DFT code, r²SCAN relaxation (6 atoms, 350 k-points, 5 steps): 12 s on 4 vCPUs (Intel Xeon).", "Our DFT code, r²SCAN single point with band energies (6 atoms, 400 k-points, bands at 347 k-points): 4 s on 16 vCPUs (AMD EPYC).", "Our DFT code, r²SCAN single point with density of states (6 atoms, 216 k-points, 1,728-point k-mesh for the density of states): 16 s on 4 vCPUs (Intel Xeon).", "Our DFT code, r²SCAN+SOC single point with density of states (6 atoms, 216 k-points, 1,728-point k-mesh for the density of states): 15 s on 16 vCPUs (Intel Xeon).", "Together these used 26 vCPU-minutes."]}}